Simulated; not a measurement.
{"formula": "Li4Ca2MgSi2N6", "space_group": "C2/m", "property": "point defect", "of": {"defect": "Cr on Mg's site"}, "method": {"name": "DD-RSH-CAM supercell at one k-point, with the atoms held where r²SCAN left them after a search in PBEsol, and corrected for its size", "program": "Our DFT code for the hybrid's energies, with VASP 6.6.1 for the search and the defect's orbitals, our DFT code for the band gap and the permittivities, and pydefect 0.10.1 for the correction", "known_error": "Only four levels of V to Ni in semiconductors were checked, which were 0.5 eV from measured ones on average and up to 1.2. Those checks against measurement, and any on this hybrid's levels in the notes, took its energies from VASP, and weren't repeated with our DFT code's, which are used here."}, "notes": ["Charges from +4 to −2 were calculated, in a supercell of 90 atoms whose images lie 9.8 Å apart. There, at one mean-value k-point, away from Γ, VASP relaxed 42 defect structures with PBEsol, and then, with r²SCAN, the best at each charge that the defect held. A relaxation stops, often at its first step in the second functional, once it is predicted to gain under 4 meV more in the first or 8 meV in the second, and that gain is counted. One that runs out of steps may have up to 50 meV left. The size correction (after Kumagai and Oba) uses a static permittivity of 10 to 31 by axis.", "Only the nearest neighbours are listed, so longer bonds may be left out.", "The remaining notes are on the crystal's structure and ground state.", "The gap in r²SCAN is typically 20 to 30% too narrow, by our tests."], "caution": "Some of these results are doubtful; see the notes after them.", "values": {"host_band_gap_eV": 5.55, "stable_charges": [2, 1, 0, -1], "further_charges_may_be_stable": true, "transition_levels": [{"charges": "+2/+1", "above_valence_band_eV": 0.01, "below_conduction_band_eV": 5.53}, {"charges": "+1/0", "above_valence_band_eV": 1.54, "below_conduction_band_eV": 4.0}, {"charges": "0/-1", "above_valence_band_eV": 5.44, "below_conduction_band_eV": 0.11}]}, "structure": {"cell": {"a": 5.876, "b": 9.774, "c": 5.597, "beta": 94.88}, "sites": [["Li", "8j", 0.1611, 0.1711, 0.6244], ["Ca", "4g", 0, 0.3221, 0], ["Mg", "2a", 0, 0, 0], ["Si", "4i", 0.3213, 0, 0.3674], ["N", "4i", 0.378, 0, 0.6873], ["N", "8j", 0.1776, 0.1442, 0.2521]], "relaxed_in": "r²SCAN", "starting_structure": "a calculated one from the Materials Project"}, "ground_state": {"method": "r²SCAN", "program": "our DFT code", "energy_above_hull_meV_per_atom": 0, "magnetic_order": "none"}, "notes_on_the_results": {"notes": ["VASP then ran DD-RSH-CAM on eight of the defect's structures and on the perfect cell, with the atoms held. Those are the states that were stable in r²SCAN or might become so, with any other spin that lay lowest in PBEsol but that neither of the two could hold, and the hybrid hasn't tested any other charge. The valence-band top is the perfect cell's highest level, moved by r²SCAN's step from its k-point to the true top, and the gap of 5.5 eV is DD-RSH-CAM's by our DFT code. DD-RSH-CAM's share of exact exchange falls from 100% at short range to 22% at long range, which is the inverse of the crystal's electronic permittivity, and is half way between at 0.4 Å. Our DFT code then ran each of VASP's DD-RSH-CAM supercells again, with its own PAW files, starting from VASP's spins, and sought no other spin. The hybrid's energies and forces, the potentials for its size corrections and the perfect cell's levels are all our DFT code's. VASP's runs give only the shapes and heights of the defect's orbitals, which decide whether a state counts, and the atoms' shares of the spin.", "As the Fermi level rises through the gap, the defect's charge goes from +2 to +1, then 0, then −1. (+2/+1) lies 0.01 eV above the valence-band top and 5.53 eV below the conduction-band bottom. (+1/0) lies 1.54 eV above the valence-band top and 4.00 eV below the conduction-band bottom. (0/−1) lies 5.44 eV above the valence-band top and 0.11 eV below the conduction-band bottom.", "Counting from the valence-band top, the study from r²SCAN's energies, in HSE06's gap of 4.6 eV, has (+3/+2) at 0.53 eV; (+2/+1) at 0.61 eV; (+1/0) at 1.47 eV; (0/−1) at 4.37 eV. That puts (+3/+2) 4.06 eV, (+2/+1) 3.98 eV, (+1/0) 3.12 eV and (0/−1) 0.22 eV below HSE06's conduction-band bottom. That study's figures are by VASP.", "At a charge of +2, with two unpaired electrons and 75% of the atoms' spin on one Cr, it has 5 N at 2.01 to 2.14 Å and 2 Si at 2.71 Å, where Mg had 4 N at 2.19 Å and 2 Si at 2.67 Å, and lies 0.6 Å off the site. At a charge of +1, with three unpaired electrons and 95% of the atoms' spin on one Cr, it has 5 N at 2.11 to 2.32 Å and 2 Si at 2.70 Å, where Mg had 4 N at 2.19 Å and 2 Si at 2.67 Å, and lies 0.4 Å off the site. At a charge of 0, with four unpaired electrons and 97% of the atoms' spin on one Cr, it has 4 N at 2.17 Å and 2 Si at 2.68 Å, where Mg had 4 N at 2.19 Å and 2 Si at 2.67 Å. At a charge of −1, with three unpaired electrons and 90% of the atoms' spin on one Cr, it has 4 N at 2.20 Å and 2 Si at 2.64 Å, where Mg had 4 N at 2.19 Å and 2 Si at 2.67 Å.", "Where Cr has a partly filled d or f shell, its levels are less sure, since its structures and spins come from semilocal functionals, and a hybrid too can misplace such a shell. At a charge of +4 a state with two unpaired electrons lay lowest in PBEsol, but had some of its charge in a band. So the one that was kept, with no unpaired electrons, may be an excited state, and that charge more stable than it seems. That near the valence-band top, and at so high a charge, (+2/+1) may not lie in the gap at all, given the error of the correction for the cell's size.", "These further numbers aren't settled. Another state at a charge of +4 isn't counted, since a carrier is held only weakly or loosely, and a distortion that wasn't calculated might trap it. If it is counted, then by DD-RSH-CAM's own states, at +4, +3, +2, +1, 0, −1 and −2, (+4/+1) lies 0.05 eV above the valence-band top. The energy of so spread a hole depends on the cell. At its one k-point, the perfect crystal's highest filled level lies 0.11 eV below the valence-band top, and the hole gains up to 0.41 eV by exchange with itself.", "In r²SCAN another spin lay about as low at a charge of −1. The hybrid may not have been run with that spin, so such a charge may be more stable than it seems here.", "The level (0/−1) lies so near the conduction-band bottom that the charge −1 may not be stable."]}, "run_times": {"this_property": ["Our DFT code, r²SCAN DFPT permittivity and Born charges with their ground state (15 atoms, 60 k-points, further k-points of its own for the field's response): 10 s on 16 vCPUs (AMD EPYC).", "Our DFT code, RPA@r²SCAN dielectric matrix at one q-point with its ground state (15 atoms, 3 k-points, 668 empty bands, 150 eV screening cutoff): 7 s on 16 vCPUs (AMD EPYC).", "Our DFT code, DD-RSH-CAM single point (15 atoms, 36 k-points): 26 s on 16 vCPUs (AMD EPYC).", "Our DFT code, DD-RSH-CAM's screened stand-in single point with band energies (15 atoms, 36 k-points, bands at 5 k-points): 42 s on 16 vCPUs (AMD EPYC).", "Our DFT code, r²SCAN single point (15 atoms, 60 k-points): 8 s on 4 vCPUs (AMD EPYC).", "Our DFT code, HSE06 single point with band energies (15 atoms, 36 k-points, bands at 5 k-points): 34 s on 16 vCPUs (AMD EPYC).", "Our DFT code, r²SCAN single point with band energies (15 atoms, 126 k-points, bands at 4 k-points): 12 s on 4 vCPUs (AMD EPYC).", "Our DFT code, r²SCAN DFPT Γ-point phonons, permittivity and Born charges with their ground state (15 atoms, 60 k-points, further k-points of its own for the field's response): 26 s on 16 vCPUs (AMD EPYC).", "Our DFT code, r²SCAN DFPT Γ-point phonons with their ground state (15 atoms, 240 k-points): 39 s on 16 vCPUs (AMD EPYC).", "pydefect, finite-size charge corrections, 57 runs: 2 to 4 s each on 4 vCPUs, summing to 2.1 min.", "Our DFT code, DD-RSH-CAM single point of a supercell, 9 runs (90 atoms, 1 k-point): from 2.5 min to 21 min (spin-polarised) on 4 vCPUs (Intel Xeon), summing to 2.0 h.", "Its runs, timed or not, include those on the perfect crystal, and the semilocal search for the defect's structures."]}}